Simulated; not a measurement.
{"formula": "BaCoNb2O8", "space_group": "P-1", "property": "band gap and magnetic moments under pressure", "method": {"name": "r²SCAN+U (U = 2.3 eV on Co), from cells of slightly less and more volume with the shape and atoms relaxed, at 0 K", "program": "dft", "known_error": "In our tests of r²SCAN on nine mostly stiff crystals without moments, the gap's dE/d ln V was on average 1.0 eV from the measured one and its dE/dP 7 meV per GPa, though a soft crystal's error per GPa can be many times that, and those tests say nothing of a magnet's slopes."}, "notes": ["The remaining notes are on the crystal's structure and ground state.", "In our tests on oxides, the gap in r²SCAN with a U missed measured ones by 0.5 eV on average, and was about as often too wide as too narrow.", "r²SCAN+U can choose the wrong magnetic order, or give one to a crystal that really has none."], "caution": "The crystal's structure or ground state is in some doubt; see the notes after the results.", "structure": {"cell": {"a": 4.931, "b": 5.415, "c": 7.437, "alpha": 81.2, "beta": 84.14, "gamma": 63.69}, "sites": [["Ba", "1a", 0, 0, 0], ["Co", "1b", 0, 0, 0.5], ["Nb", "2i", 0.2728, 0.4334, 0.6568], ["O", "2i", 0.0208, 0.2562, 0.6357], ["O", "2i", 0.0503, 0.208, 0.2929], ["O", "2i", 0.4089, 0.7445, 0.5296], ["O", "2i", 0.4096, 0.2982, 0.8791]], "relaxed_in": "r²SCAN+U (U = 2.3 eV on Co)", "starting_structure": "a calculated one from the Alexandria database"}, "values": {"gap_slope_with_pressure_meV_per_GPa": -67.3, "gap_slope_with_log_volume_eV": 2.44, "least_direct_gap_slope_with_log_volume_eV": 2.44, "log_moment_slope_with_log_volume": 0.2, "hydrostatic_bulk_modulus_GPa": 36.3}, "ground_state": {"method": "r²SCAN+U", "program": "dft", "energy_above_hull_meV_per_atom": 147, "band_gap_eV": 1.84, "magnetic_order": "antiferromagnetic", "kind_of_order_is_decided_in_this_method": false}, "notes_on_the_results": {"notes": ["With 2% less and more volume (steps of 0.02 in ln V), and the shape and atoms relaxed, in the same magnetic order, the pressure changes by +0.73 and −0.72 GPa, which is a bulk modulus of 36.3 GPa. Each 1% of volume changes a by 0.61%, b by 0.09% and c by 0.20%, and the angles too.", "The r²SCAN+U gap changes by −50 meV when squeezed and by +48 meV when stretched, so dE/d ln V is 2.44 eV and dE/dP is −67.3 meV per GPa.", "The gap stays direct, so the least direct gap has nearly the same slope.", "The integral of the spin density's size, which is 0.11 μB per atom, changes by −0.38% when squeezed and by +0.40% when stretched, so d ln m/d ln V is 0.20.", "The remaining notes are on the crystal's structure and ground state.", "The magnetic order is undecided, since the lowest states are too close to rank with confidence.", "The gap depends on the order: in r²SCAN+U and on the same k-points, another state, with a net moment of 1.0 μB per formula unit, has a gap that is 0.12 eV narrower."]}, "run_times": {"this_property": ["r²SCAN+U relaxation in a fixed cell, 11 runs (24 atoms, 140 k-points, spin-polarised): from 3.3 min (3 steps) to 7.9 min (5 steps) on 16 vCPUs (Intel Xeon), summing to 60 min.", "r²SCAN+U single point with band energies, 3 runs (24 atoms, 140 k-points, bands at 75 k-points, spin-polarised): 91 s to 2.7 min each on 16 vCPUs (Intel Xeon), summing to 6.1 min.", "Together these used 18 vCPU-hours."]}}